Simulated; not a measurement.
{"material": "amorphous SiO₂/largely crystalline HfO₂ with an oxide layer of 50% Po and 50% Th", "family": "dipole layers between amorphous silica and largely crystalline hafnia", "design": {"dopant": "Th", "codopant": "Po", "share": 50}, "added_cations_1e14_per_cm2": {"Po": 3.63, "Th": 3.63}, "method": "Learned potentials made this structure. NEP89 quenched the two films, and PET-MAD relaxed them, and then, with every mass set to 25 u, melted the middle of the stack at 5000 K, held it at 3200 K for 4.5 ps, cooled it to 1400 K in 9 ps and then to 100 K, and relaxed it. r²SCAN at 500 eV (PAW, Γ point, dipole correction) then relaxed it for up to 12 steps, towards 0.12 eV/Å. Atoms tagged 0 stayed where the potentials put them, and those tagged 2 moved as one body. The undoped stacks' and crystalline oxides' values were calculated beforehand in the DFT code, with the same PAW files. A threshold shift is the vacuum step of a blank, which is the same stack with a layer of HfO₂, less this stack's.", "check_against_measurements": "This method missed its check: for six elements, differences between mean shifts were 0.32 V off, where 0.25 was allowed and predicting no change gives 0.44. That supports a large change's direction, and not its size. The other quantities are unchecked. No measured shift was compared for Po. No measured shift was compared for Th.", "limits": "There is no silicon channel, gate metal or fixed charge, and the layer was put at the interface by hand. The potentials have no explicit long-range electrostatics. PET-MAD's energies favour large dipoles more than r²SCAN's do, so it probably exaggerates differences between layers. The slab's free faces can set its gap. The melt's height is fixed by an assumed volume for each oxide, which the added thickness mostly repeats.", "note": "This is one small glass. Its step scatters from glass to glass by 0.6 to 1.2 V, depending on the layer, so only the mean of many is a prediction. A state's shares are as the DFT code divides it among the atoms, and another division would give other shares.", "zero_of_the_shifts": "The blank only adds HfO₂ to HfO₂, which should shift nothing, yet its vacuum step lies 0.26 ± 0.05 V from that of the stack with no layer, for an unknown cause. So the zero of these shifts is unsure by about that much, and those from the blank were mostly more negative than the measured ones.", "threshold_shift_of_all_cells_V": {"mean": -0.834, "standard_error": 0.07, "cells": 127, "mean_from_the_stack_with_no_layer": -0.569}, "r2SCAN": {"vacuum_step_hafnia_less_silica_eV": -0.447, "slab_gap_eV": 3.761, "highest_filled_state_shares": {"Si": 0.01, "O": 0.84, "Hf": 0.02, "Th": 0.02, "Po": 0.11}, "lowest_empty_state_shares": {"Si": 0.03, "O": 0.5, "Hf": 0.01, "Th": 0.01, "Po": 0.45}, "threshold_shift_V": -1.47, "largest_force_left_eV_per_angstrom": 0.364, "dopants": {"Po": {"effective_coordination_number": 3.49, "oxygen_bond_angstrom": 2.053, "share_of_its_oxygens_on_Si": 0.5, "share_of_its_oxygens_on_Hf": 0.14}, "Th": {"effective_coordination_number": 6.41, "oxygen_bond_angstrom": 2.368, "share_of_its_oxygens_on_Si": 0.36, "share_of_its_oxygens_on_Hf": 0.45}}, "Si_O_Si_bridges": 41, "oxygens_on_one_Si": 14, "O_O_bonds": 0}, "structure_from_the_learned_potentials": {"cell_angstrom": [10.5, 10.5, 30.0], "elements": "Si Si O O Si O Si O O O O O Si O O O Si O O O O Si O O Si O O O O O Si O O O O O O Si O O Si O O O Si O O O O O O Si O Si O O O Si O Si Si O Si Si Si Si Si O Si O Si O O O O Hf O Hf O O Hf O O Hf Hf Hf O Hf Hf O Hf O O O O O O O O Hf Hf O O O Hf Hf O Hf O O O O O Hf O O Hf Hf O O O Hf O O O O O Hf O O O Hf Hf O O O O Hf Hf Hf O O O O O O Th Th O Po O Th Po O O Po O O O Po O O O Th O O O O", "tags": "111011001010100101001111001110011000111011100111001000000111101000000110222122221111121121111222212122212212221121122211112111211122212211212121111111111111111111111111", "positions_angstrom": [[0.565, 3.796, 11.998], [1.552, 10.293, 15.945], [9.675, 7.499, 10.156], [8.092, 8.083, 7.92], [0.21, 2.799, 9.27], [6.867, 3.982, 13.178], [3.524, 4.917, 7.945], [3.116, 3.634, 7.001], [1.295, 9.217, 10.042], [4.098, 6.416, 5.453], [4.227, 2.733, 11.461], [0.769, 2.7, 6.024], [10.382, 8.804, 10.811], [2.774, 8.664, 6.423], [2.64, 6.227, 7.586], [7.658, 1.511, 9.838], [5.498, 5.743, 6.086], [0.569, 3.971, 10.352], [1.29, 6.825, 5.498], [4.812, 10.078, 6.017], [3.829, 8.52, 10.475], [4.478, 4.237, 10.784], [1.241, 2.419, 12.584], [3.057, 0.595, 10.7], [6.309, 0.128, 6.211], [5.06, 5.32, 7.592], [3.288, 3.677, 14.127], [4.069, 5.196, 12.032], [3.498, 4.528, 9.521], [6.863, 2.955, 7.655], [2.055, 2.389, 6.98], [5.083, 1.848, 9.28], [2.459, 9.036, 16.393], [10.346, 6.828, 7.839], [1.585, 2.335, 8.538], [8.13, 5.674, 8.933], [0.132, 8.555, 12.389], [8.83, 0.94, 10.813], [5.538, 0.228, 11.354], [6.619, 6.899, 6.029], [10.48, 8.468, 14.029], [10.157, 1.678, 10.272], [9.529, 3.885, 12.495], [3.594, 10.123, 8.452], [2.75, 7.057, 6.192], [8.379, 0.984, 12.342], [6.027, 4.28, 10.286], [5.901, 6.741, 9.842], [6.418, 1.572, 5.452], [9.166, 7.465, 5.598], [9.212, 9.885, 10.509], [3.431, 10.082, 6.846], [10.021, 4.987, 6.087], [7.791, 7.989, 6.312], [2.642, 0.963, 6.482], [6.151, 4.342, 5.478], [6.517, 0.387, 7.796], [2.962, 5.049, 13.235], [8.602, 5.787, 14.028], [2.845, 9.685, 9.897], [4.535, 1.308, 10.704], [9.66, 3.036, 8.007], [6.994, 5.586, 10.131], [9.029, 7.041, 8.759], [10.364, 6.546, 6.228], [6.956, 3.012, 6.022], [6.589, 1.735, 8.682], [8.534, 3.008, 5.625], [9.867, 3.431, 6.433], [2.364, 1.147, 15.44], [8.225, 4.825, 12.809], [7.341, 9.453, 5.759], [5.948, 7.49, 24.542], [8.34, 9.239, 22.534], [3.14, 0.489, 24.489], [6.668, 3.921, 17.711], [5.619, 2.24, 22.731], [9.757, 0.486, 23.02], [5.947, 0.49, 24.542], [3.091, 9.241, 22.532], [0.083, 7.318, 19.317], [0.055, 7.641, 17.316], [4.185, 1.829, 18.718], [3.077, 2.17, 20.246], [10.388, 4.035, 18.742], [7.092, 9.239, 24.119], [1.368, 2.623, 19.259], [8.105, 2.345, 20.454], [4.506, 7.49, 23.015], [9.168, 5.839, 18.906], [3.314, 9.193, 20.409], [6.796, 8.394, 11.755], [1.847, 7.91, 20.026], [5.619, 5.739, 22.73], [3.09, 2.241, 22.533], [0.698, 0.486, 24.545], [3.09, 5.743, 22.533], [4.753, 6.987, 16.407], [8.388, 3.991, 24.494], [7.827, 5.758, 20.445], [1.844, 5.737, 24.12], [5.948, 3.991, 24.544], [0.368, 9.238, 22.732], [4.682, 9.202, 18.881], [7.093, 5.739, 24.12], [1.843, 2.238, 24.12], [6.849, 5.28, 16.028], [7.092, 2.239, 24.12], [0.698, 3.988, 24.548], [3.139, 3.99, 24.488], [8.605, 3.977, 17.319], [1.17, 5.497, 19.626], [8.34, 2.241, 22.536], [5.738, 7.433, 18.27], [9.743, 9.321, 19.077], [3.14, 7.49, 24.491], [9.756, 7.487, 23.02], [4.507, 3.991, 23.016], [6.117, 8.31, 14.528], [6.816, 2.226, 18.779], [6.321, 5.571, 18.81], [3.043, 5.886, 20.279], [0.368, 5.738, 22.733], [0.624, 4.989, 17.001], [0.505, 0.229, 17.146], [9.388, 7.504, 20.939], [0.367, 2.238, 22.735], [5.674, 0.576, 19.2], [7.002, 0.527, 20.76], [4.379, 0.497, 20.904], [0.7, 7.488, 24.545], [1.845, 9.236, 24.119], [9.756, 3.987, 23.021], [9.585, 0.553, 20.901], [8.389, 7.49, 24.495], [8.389, 0.488, 24.493], [6.971, 7.67, 20.066], [8.15, 9.34, 20.395], [4.507, 0.491, 23.017], [0.292, 0.716, 19.194], [5.618, 9.24, 22.729], [5.636, 2.94, 16.275], [8.34, 5.742, 22.535], [5.47, 1.36, 13.88], [3.787, 4.042, 20.717], [9.544, 3.969, 20.768], [9.146, 5.99, 16.193], [7.039, 9.928, 13.375], [4.262, 7.437, 20.955], [2.99, 1.768, 13.574], [3.701, 6.44, 18.494], [8.701, 9.526, 16.799], [5.869, 8.778, 10.066], [3.222, 6.187, 14.348], [6.999, 3.992, 20.721], [5.649, 6.37, 14.703], [1.973, 0.256, 20.146], [7.848, 5.681, 11.489], [0.686, 9.831, 14.632], [6.897, 2.49, 14.769], [8.925, 8.651, 14.512], [7.506, 7.637, 17.116], [7.242, 9.907, 18.487], [2.268, 6.825, 16.471], [7.59, 0.402, 15.472], [0.601, 7.164, 14.76], [9.431, 2.143, 18.858], [1.482, 5.013, 12.593]]}, "structure_after_r2SCAN": {"cell_angstrom": [10.5, 10.5, 30.0], "elements": "Si Si O O Si O Si O O O O O Si O O O Si O O O O Si O O Si O O O O O Si O O O O O O Si O O Si O O O Si O O O O O O Si O Si O O O Si O Si Si O Si Si Si Si Si O Si O Si O O O O Hf O Hf O O Hf O O Hf Hf Hf O Hf Hf O Hf O O O O O O O O Hf Hf O O O Hf Hf O Hf O O O O O Hf O O Hf Hf O O O Hf O O O O O Hf O O O Hf Hf O O O O Hf Hf Hf O O O O O O Th Th O Po O Th Po O O Po O O O Po O O O Th O O O O", "tags": "111011001010100101001111001110011000111011100111001000000111101000000110222122221111121121111222212122212212221121122211112111211122212211212121111111111111111111111111", "positions_angstrom": [[0.546, 4.037, 11.879], [1.218, 10.925, 15.872], [9.669, 7.566, 10.149], [8.092, 8.083, 7.92], [0.23, 2.866, 9.251], [6.924, 4.048, 13.078], [3.524, 4.917, 7.945], [3.116, 3.634, 7.001], [1.282, 9.299, 10.011], [4.098, 6.416, 5.453], [4.125, 2.962, 11.42], [0.769, 2.7, 6.024], [10.318, 8.946, 10.716], [2.774, 8.664, 6.423], [2.64, 6.227, 7.586], [7.648, 1.591, 9.843], [5.498, 5.743, 6.086], [0.565, 4.118, 10.221], [1.29, 6.825, 5.498], [4.812, 10.078, 6.017], [3.824, 8.712, 10.604], [4.413, 4.464, 10.806], [1.264, 2.712, 12.483], [2.981, 0.769, 10.614], [6.309, 0.128, 6.211], [5.06, 5.32, 7.592], [3.129, 4.086, 14.094], [3.998, 5.478, 12.0], [3.438, 4.632, 9.523], [6.863, 2.955, 7.655], [2.055, 2.389, 6.98], [5.079, 1.924, 9.254], [2.097, 9.666, 16.325], [10.346, 6.828, 7.839], [1.585, 2.335, 8.538], [8.13, 5.674, 8.933], [-0.05, 8.991, 12.324], [8.878, 0.992, 10.715], [5.41, 0.564, 11.461], [6.619, 6.899, 6.029], [10.197, 9.054, 13.951], [10.208, 1.754, 10.269], [9.491, 4.067, 12.292], [3.594, 10.123, 8.452], [2.75, 7.057, 6.192], [8.512, 0.987, 12.25], [5.95, 4.493, 10.288], [5.999, 6.996, 9.805], [6.418, 1.572, 5.452], [9.166, 7.465, 5.598], [9.161, 9.969, 10.206], [3.431, 10.082, 6.846], [10.021, 4.987, 6.087], [7.791, 7.989, 6.312], [2.642, 0.963, 6.482], [6.151, 4.342, 5.478], [6.517, 0.387, 7.796], [2.83, 5.42, 13.174], [8.674, 5.864, 14.0], [2.824, 9.802, 9.908], [4.418, 1.541, 10.676], [9.66, 3.036, 8.007], [6.976, 5.741, 10.129], [9.029, 7.041, 8.759], [10.364, 6.546, 6.228], [6.956, 3.012, 6.022], [6.589, 1.735, 8.682], [8.534, 3.008, 5.625], [9.867, 3.431, 6.433], [2.102, 1.728, 15.403], [8.223, 4.98, 12.756], [7.341, 9.453, 5.759], [5.451, 8.415, 24.362], [7.844, 10.164, 22.355], [2.644, 1.414, 24.31], [6.141, 4.751, 17.838], [5.122, 3.164, 22.551], [9.26, 1.411, 22.84], [5.451, 1.415, 24.362], [2.594, 10.165, 22.353], [-0.328, 8.198, 19.174], [-0.366, 8.451, 17.176], [3.911, 2.912, 18.643], [2.683, 3.107, 20.114], [9.967, 4.905, 18.657], [6.595, 10.164, 23.94], [0.977, 3.521, 19.128], [7.728, 3.136, 20.208], [4.009, 8.414, 22.836], [8.742, 6.738, 18.781], [2.869, 10.092, 20.242], [6.529, 8.656, 12.073], [1.381, 8.813, 19.955], [5.122, 6.664, 22.55], [2.593, 3.165, 22.353], [0.202, 1.411, 24.366], [2.593, 6.668, 22.353], [4.37, 7.758, 16.292], [7.892, 4.915, 24.314], [7.351, 6.675, 20.217], [1.347, 6.661, 23.94], [5.451, 4.915, 24.364], [-0.128, 10.163, 22.552], [4.161, 10.138, 18.666], [6.596, 6.664, 23.941], [1.346, 3.162, 23.94], [6.446, 6.072, 15.708], [6.596, 3.163, 23.941], [0.201, 4.912, 24.368], [2.642, 4.914, 24.308], [8.049, 4.858, 17.313], [0.721, 6.387, 19.518], [7.843, 3.165, 22.356], [5.427, 8.481, 18.055], [9.294, 10.21, 18.924], [2.643, 8.415, 24.312], [9.259, 8.412, 22.841], [4.01, 4.915, 22.836], [5.722, 9.283, 14.678], [6.575, 2.846, 18.459], [5.865, 6.626, 18.626], [2.598, 6.814, 20.141], [-0.129, 6.662, 22.554], [0.191, 5.739, 16.916], [0.183, 0.951, 17.043], [8.925, 8.416, 20.76], [-0.129, 3.162, 22.555], [5.23, 1.439, 19.008], [6.563, 1.383, 20.552], [3.948, 1.401, 20.721], [0.203, 8.412, 24.365], [1.348, 10.161, 23.939], [9.259, 4.912, 22.841], [9.152, 1.457, 20.711], [7.892, 8.414, 24.315], [7.892, 1.413, 24.313], [6.501, 8.564, 19.988], [7.692, 10.196, 20.242], [4.011, 1.416, 22.837], [-0.081, 1.584, 19.034], [5.121, 10.165, 22.55], [5.139, 3.847, 16.335], [7.843, 6.666, 22.355], [5.219, 2.011, 14.109], [3.383, 4.98, 20.598], [9.033, 4.835, 20.63], [8.734, 6.696, 16.049], [6.767, 10.651, 13.39], [3.821, 8.362, 20.781], [2.936, 2.163, 13.622], [3.188, 7.339, 18.341], [8.414, 10.235, 16.704], [5.862, 8.945, 10.285], [3.011, 6.635, 14.218], [6.545, 4.802, 20.019], [5.278, 7.301, 14.581], [1.581, 1.184, 19.98], [7.771, 5.929, 11.508], [0.316, 10.46, 14.566], [6.581, 3.254, 15.04], [8.626, 9.141, 14.431], [7.171, 8.403, 16.94], [6.689, 10.529, 18.29], [1.927, 7.444, 16.37], [7.536, 1.25, 15.334], [0.356, 7.78, 14.678], [9.088, 3.0, 18.659], [1.389, 5.324, 12.443]]}, "run_times": ["melt and quench of 2 cells with the learned potential PET-MAD, 64 runs (168 atoms): 4,283 to 6,099 s each on 4 vCPUs (AMD EPYC).", "r²SCAN relaxation, 128 runs (168 atoms): 510 to 3,477 s each on 16 vCPUs (AMD EPYC, Intel Xeon).", "HSE06 single point, 4 runs (168 atoms): 760 to 1,526 s each on 16 vCPUs (AMD EPYC, Intel Xeon)."]}